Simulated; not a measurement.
{"material": "amorphous Zn₇₄Si₂₆ oxide", "nominal_atomic_percent": {"O": 55.75, "Si": 11.5, "Zn": 32.74}, "how_its_cells_were_made": "The learned potential PET-MAD-S 1.6 cooled 6 melts of about 100 atoms (starting temperature 3100 to 4000 K) at 69 to 87 K/ps, with its pressure corrected to DFT's, to 45% of their starting temperature, and then to 300 K in a few ps. VASP, in r²SCAN+rVV10 without spin, then relaxed each glass's atoms and volume at 0 K. Springs kept the hot anions from pairing. So fast a quench leaves more disorder than a real glass has, and the composition may really crystallise or unmix.", "cell": "Number 2 of 6. One cell's values scatter about the glass's.", "atoms_in_the_cell": {"O": 57, "Si": 12, "Zn": 33}, "structure": {"method": "A learned potential's quench, last relaxed in r²SCAN+rVV10 by our DFT code.", "cubic_cell_side_angstrom": 10.748, "positions_angstrom": {"O": [[5.37, 4.41, 9.48], [10.43, 3.08, 4.21], [4.34, 3.01, 0.62], [8.04, 1.32, 3.26], [6.72, 9.78, 2.79], [0.64, 8.49, 3.76], [0.5, 0.76, 1.82], [6.96, 3.02, 1.06], [8.75, 1.26, 8.32], [8.81, 0.22, 0.42], [8.11, 7.7, 7.2], [1.41, 0.6, 4.4], [8.34, 5.16, 0.77], [2.06, 7.28, 1.19], [1.26, 4.71, 1.55], [5.94, 6.79, 0.48], [5.47, 7.72, 8.81], [5.71, 8.55, 5.5], [4.46, 8.99, 0.25], [3.27, 2.81, 5.26], [0.43, 9.95, 6.91], [9.04, 4.93, 5.47], [0.42, 3.17, 9.87], [3.76, 5.12, 7.42], [6.6, 10.49, 7.77], [2.52, 7.89, 8.51], [3.11, 5.31, 10.52], [9.65, 3.04, 1.35], [1.1, 2.0, 7.54], [6.48, 6.25, 3.64], [4.25, 8.22, 3.21], [5.86, 1.22, 10.1], [6.43, 5.26, 6.2], [2.82, 10.4, 2.33], [8.13, 3.99, 3.29], [2.98, 8.46, 5.55], [8.78, 7.92, 4.03], [5.52, 1.13, 2.05], [5.92, 2.41, 7.26], [3.65, 5.4, 2.35], [2.95, 3.09, 9.12], [0.2, 7.07, 6.64], [8.16, 4.61, 8.67], [4.33, 6.32, 4.99], [9.76, 8.51, 1.64], [1.51, 5.39, 4.83], [0.92, 9.26, 10.2], [10.18, 6.19, 2.92], [10.59, 6.29, 9.79], [1.11, 4.6, 7.72], [3.41, 0.26, 7.33], [8.23, 2.5, 5.79], [8.82, 10.12, 5.52], [5.94, 0.73, 4.71], [2.33, 2.35, 2.47], [7.07, 9.07, 10.42], [5.31, 3.94, 4.18]], "Si": [[5.69, 2.08, 0.69], [1.81, 0.85, 2.83], [10.06, 7.78, 3.08], [8.94, 3.42, 4.69], [5.68, 5.39, 4.78], [5.75, 8.16, 10.36], [1.39, 3.23, 8.56], [8.27, 3.81, 1.65], [6.62, 0.64, 3.26], [4.36, 7.96, 4.85], [3.94, 3.96, 10.08], [2.49, 5.69, 1.25]], "Zn": [[5.18, 6.6, 2.23], [2.38, 1.34, 6.11], [1.47, 7.3, 5.22], [6.9, 5.28, 10.23], [8.38, 5.99, 3.84], [4.7, 9.89, 1.99], [2.7, 8.68, 10.3], [0.89, 2.87, 1.01], [9.74, 4.63, 9.99], [3.57, 3.58, 3.3], [5.2, 2.36, 5.42], [0.05, 5.14, 6.18], [5.01, 0.85, 8.14], [6.48, 8.65, 7.39], [0.52, 4.59, 3.34], [3.99, 6.75, 8.15], [7.6, 0.67, 6.36], [2.78, 4.53, 5.97], [1.01, 6.63, 8.37], [9.38, 1.24, 2.02], [2.3, 8.56, 2.69], [2.34, 9.44, 7.3], [7.38, 9.03, 4.66], [0.08, 7.63, 0.25], [10.6, 10.47, 0.22], [9.7, 8.6, 6.8], [10.43, 0.74, 7.79], [5.39, 4.21, 7.52], [7.56, 0.2, 9.53], [8.02, 9.39, 1.31], [8.08, 5.85, 7.14], [10.62, 10.42, 5.0], [7.87, 2.9, 7.78]]}}, "density": {"method": "The volume that VASP's r²SCAN+rVV10 gave after the learned potential's quench.", "known_error": "It was 4% from the measured density (root mean square) in 45 oxide glasses and dense films.", "g_per_cm3": 4.56}, "thermal_conductivity": {"method": "Calculated by the harmonic theory of Allen and Feldman, in r²SCAN+rVV10 without spin, by our plane-wave PAW DFT code. That relaxed the cell's atoms again at its volume, to 0.003 eV/Å, and found its force constants by perturbation theory, at 500 eV and Γ. They were interpolated to 4×4×4 wavevectors, with the long-ranged forces of the Born charges. A mode's diffusivity sums its couplings to the others by the heat flux, and we gave that sum's delta function a Gaussian's standard deviation of 1.1 meV, which is four spacings of the lower half of the modes. The modes have Bose–Einstein statistics, and the structure is frozen at every temperature. Anharmonicity, the long free paths of sound waves, any electrons' heat and a film's interfaces are left out.", "known_error": "It usually reads low, and it failed its check on films. For about 55 bulk oxide glasses at room temperature, it gave a median 0.8 of the measured value, and 0.65 to 1.1 for eight in ten. About a quarter of those were measured as diffusivities, which we multiplied by our own heat capacities. For 19 oxide and nitride films the median was 0.8 too, but that range was 0.5 to 1.6, and it predicted the changes between one laboratory's films no better than assuming none. In–Zn and In–Ga–Zn oxides read 0.45 to 0.75, and no oxide of Hf or Zr could be checked. Other temperatures are nearly unchecked, and the cold values can be much lower still, as Si₃N₄'s was at 100 K.", "at_300_k_w_per_m_k": 0.69, "along_x_y_and_z_at_300_k_w_per_m_k": [0.762, 0.647, 0.66], "by_temperature_w_per_m_k": {"100 K": 0.425, "150 K": 0.536, "200 K": 0.607, "250 K": 0.655, "300 K": 0.69, "400 K": 0.734, "500 K": 0.76, "600 K": 0.776}}, "dielectric_response": {"method": "Perturbation theory in r²SCAN+rVV10 by our DFT code, on a shifted 2×2×2 mesh, with the ions' part from the harmonic modes at Γ. One soft mode can dominate that part in a cell.", "known_error": "These weren't themselves checked against measurements. In 356 oxide cells both constants were a median 2% above those of a method in VASP, whose static constant erred by about 25% against measured oxides. That one was 1.6 to 1.8 times too high for five of nine films with much La or Zr, and only 0.4 to 0.6 of the four highest measured constants, those of Nb₂O₅, SrTa₂O₆, LaLuO₃ and a bismuth borate.", "electronic_dielectric_constant": 3.37, "static_dielectric_constant": 11.4, "mean_born_charges_e": {"O": -1.87, "Si": 3.22, "Zn": 2.07}}, "run_times": ["r²SCAN+rVV10 relaxation, perturbation theory with a field and Allen–Feldman sums in our DFT code (102 atoms): 530 s on 16 vCPUs (AMD EPYC)."]}